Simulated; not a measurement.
{"material": "amorphous Ti₀.₆Zr₀.₄O₂ on 4H-SiC", "family": "amorphous insulators on GaN and silicon carbide", "design": {"channel": "4H-SiC", "host": "Ti", "guest": "Zr", "share": 0.4, "nitrogen": 0}, "what": "one cell of amorphous Ti₀.₆Zr₀.₄O₂", "formula": "Ti21Zr14O70", "method": "Quenched from the melt with the learned potential PET-MAD, which also gave the vibrations, and relaxed with its cell in r²SCAN (our DFT code). The gap with vibrations is from one snapshot, so its difference from the gap at rest is noisy. A gap is at Γ. It passes over one filled level for every 20 anions, and up to as many empty ones that are spread over fewer than ten atoms. The optical permittivity is from r²SCAN in VASP.", "check_against_measurements": {"summary": "Barriers for holes were compared with 18 photoemission values from three groups, mostly of simple oxides on GaN. A change of insulator within one group's values was 0.63 eV off, against 1.03 eV for predicting no change, but among the metal oxides alone it was hardly better than predicting no change. Barriers for electrons failed the same check (1.6 eV off, no better than no change), and oxynitrides, the interface's own dipole and the other properties are unchecked.", "properties": {"barrier for holes": {"bar": "missed, with an error in a change of 0.63 eV, where 0.5 was allowed and predicting no change gives 1.03", "least_change_taken_as_resolved": "0.65 eV"}}, "failed": {"barrier for electrons": "an error in a change of 1.63 eV, against a bar of 0.50 and 1.60 for predicting no change"}}, "known_limit": "Against 12 measured cases on GaN and SiC, ten of this method's conduction edges were within about 0.8 eV, as often high as low. MgO's was about 3 eV too low, and that of an oxide of Al and Ti 1.5 eV too high. So a change in the barrier for electrons between insulators was no better than predicting none.", "caveats": ["By our own rule, a cell is partly crystallised if its cations' strongest Bragg peak is over half a perfect crystal's. Glassy ones have 0.15 to 0.4 of it, and some lie between.", "The hybrid's gaps of these glasses can miss those of real films by about 2 eV either way. Silica's is 9.9 eV against a measured 8.9 (Afanas'ev and Stesmans, 2000), and MgO's barriers on GaN are 2.3 eV for holes and 0.1 for electrons, against a measured 1.2 and 2.8 (Supardan and colleagues, 2019)."], "quench_ps": 14.7, "partly_crystallised": false, "density_g_cm3": 4.149, "optical_permittivity_zz": 4.487, "gap_ev": {"r2scan": 3.421, "hse06": 4.611, "dielectric_dependent_pbe0": 5.117, "dielectric_dependent_pbe0_with_vibrations": 5.062}, "cations": {"Ti": {"anions_around": 5.429, "median_bond_angstrom": 1.919}, "Zr": {"anions_around": 6.857, "median_bond_angstrom": 2.159}}, "largest_force_left_ev_angstrom": 0.026, "structure_from_learned_potential": {"lattice_angstrom": [[11.102, 0.0, 0.0], [0.0, 11.102, 0.0], [0.0, 0.0, 11.102]], "sites_fractional": [["O", 0.9376, 0.4927, 0.0037], ["O", 0.022, 0.6267, 0.1826], ["O", 0.7825, 0.6143, 0.168], ["O", 0.4228, 0.6408, 0.1678], ["O", 0.4248, 0.0162, 0.7283], ["O", 0.2188, 0.9698, 0.3727], ["Ti", 0.8775, 0.3289, 0.014], ["Ti", 0.3541, 0.4717, 0.1503], ["Zr", 0.0573, 0.1997, 0.1907], ["Ti", 0.5007, 0.7795, 0.0537], ["Ti", 0.1755, 0.8672, 0.0473], ["Ti", 0.7647, 0.6336, 0.5242], ["Ti", 0.8848, 0.8851, 0.0639], ["O", 0.0253, 0.4054, 0.2782], ["O", 0.2363, 0.5594, 0.2785], ["O", 0.4363, 0.1285, 0.9972], ["Ti", 0.9513, 0.1898, 0.5519], ["O", 0.8747, 0.2769, 0.422], ["O", 0.4072, 0.1615, 0.2519], ["Zr", 0.5347, 0.2926, 0.918], ["O", 0.2705, 0.9857, 0.9773], ["O", 0.5353, 0.0066, 0.1731], ["Zr", 0.5633, 0.607, 0.8134], ["Ti", 0.3446, 0.0827, 0.853], ["O", 0.881, 0.2076, 0.9095], ["O", 0.481, 0.4464, 0.2748], ["O", 0.2953, 0.4046, 0.6768], ["O", 0.7936, 0.9369, 0.8056], ["O", 0.5477, 0.43, 0.8128], ["O", 0.0594, 0.3071, 0.0433], ["Zr", 0.8104, 0.1184, 0.7764], ["Ti", 0.7671, 0.9571, 0.5019], ["O", 0.0289, 0.9267, 0.9997], ["Zr", 0.8381, 0.7615, 0.7783], ["O", 0.6343, 0.1259, 0.8592], ["O", 0.9832, 0.7551, 0.4132], ["O", 0.1892, 0.1113, 0.7927], ["O", 0.9824, 0.0396, 0.2114], ["Ti", 0.1113, 0.981, 0.7078], ["O", 0.6057, 0.7752, 0.1692], ["O", 0.178, 0.6302, 0.7171], ["O", 0.7694, 0.8005, 0.5514], ["O", 0.1452, 0.5272, 0.509], ["Zr", 0.061, 0.6934, 0.5735], ["O", 0.8927, 0.628, 0.6327], ["O", 0.211, 0.7731, 0.4999], ["O", 0.4188, 0.7941, 0.4008], ["Ti", 0.5696, 0.3131, 0.2174], ["O", 0.1171, 0.2049, 0.3629], ["O", 0.2977, 0.2685, 0.4685], ["Ti", 0.8544, 0.3828, 0.3116], ["O", 0.425, 0.7106, 0.9039], ["O", 0.5498, 0.9139, 0.9489], ["Zr", 0.1828, 0.3989, 0.3804], ["O", 0.8723, 0.2749, 0.1731], ["O", 0.6502, 0.7687, 0.7718], ["O", 0.6082, 0.6189, 0.0031], ["O", 0.6311, 0.5959, 0.6115], ["O", 0.8908, 0.8327, 0.2217], ["O", 0.1454, 0.8207, 0.2104], ["Ti", 0.9048, 0.6701, 0.2717], ["O", 0.8319, 0.2391, 0.6429], ["O", 0.764, 0.5904, 0.8285], ["O", 0.9728, 0.0692, 0.6889], ["O", 0.2528, 0.5154, 0.0287], ["O", 0.2174, 0.0941, 0.1785], ["Ti", 0.2817, 0.7258, 0.8116], ["Zr", 0.6046, 0.5973, 0.2298], ["Ti", 0.7776, 0.5704, 0.9894], ["Zr", 0.3354, 0.9069, 0.5408], ["O", 0.2386, 0.3538, 0.2058], ["O", 0.9211, 0.0203, 0.4632], ["Ti", 0.5425, 0.0674, 0.3364], ["Zr", 0.25, 0.2363, 0.6486], ["O", 0.2532, 0.8656, 0.7308], ["Ti", 0.2759, 0.1283, 0.3568], ["O", 0.6281, 0.6592, 0.3982], ["Ti", 0.2887, 0.5467, 0.6127], ["O", 0.7719, 0.0014, 0.0527], ["O", 0.6127, 0.2113, 0.3416], ["O", 0.3934, 0.5691, 0.4805], ["Ti", 0.5041, 0.6822, 0.5192], ["O", 0.7307, 0.4056, 0.9842], ["O", 0.1951, 0.0402, 0.5822], ["Ti", 0.6226, 0.0551, 0.0318], ["O", 0.3569, 0.8583, 0.1354], ["O", 0.4073, 0.6408, 0.6955], ["O", 0.0121, 0.8281, 0.6973], ["O", 0.4171, 0.0523, 0.4509], ["O", 0.6895, 0.0334, 0.6253], ["O", 0.3838, 0.2373, 0.8073], ["Zr", 0.0357, 0.9235, 0.3342], ["O", 0.4636, 0.3725, 0.0666], ["O", 0.8554, 0.7513, 0.9656], ["O", 0.0827, 0.2763, 0.6005], ["Zr", 0.2968, 0.7343, 0.2836], ["Zr", 0.0975, 0.4789, 0.1053], ["Ti", 0.3664, 0.041, 0.1203], ["O", 0.696, 0.4165, 0.2447], ["O", 0.6684, 0.9676, 0.3787], ["O", 0.1866, 0.7436, 0.9472], ["O", 0.8469, 0.5471, 0.3936], ["O", 0.6289, 0.2161, 0.0831], ["O", 0.4977, 0.8368, 0.6047], ["Zr", 0.5903, 0.9355, 0.7528]]}, "structure_after_r2scan": {"lattice_angstrom": [[11.132, -0.053, 0.082], [-0.053, 11.237, -0.014], [0.082, -0.014, 10.886]], "sites_fractional": [["O", 0.9435, 0.4826, 0.9981], ["O", 0.0267, 0.6228, 0.1777], ["O", 0.7898, 0.6099, 0.1576], ["O", 0.421, 0.6498, 0.1736], ["O", 0.4247, 0.0136, 0.7212], ["O", 0.211, 0.9775, 0.3741], ["Ti", 0.8892, 0.3163, 0.0058], ["Ti", 0.3554, 0.475, 0.1553], ["Zr", 0.0543, 0.1986, 0.1935], ["Ti", 0.4834, 0.8033, 0.0616], ["Ti", 0.1736, 0.87, 0.0531], ["Ti", 0.7642, 0.6382, 0.5163], ["Ti", 0.8825, 0.8844, 0.0563], ["O", 0.0257, 0.4028, 0.2762], ["O", 0.2356, 0.5571, 0.2835], ["O", 0.433, 0.1371, 0.9983], ["Ti", 0.9548, 0.1904, 0.5491], ["O", 0.8742, 0.2776, 0.4197], ["O", 0.4058, 0.1623, 0.2549], ["Zr", 0.5377, 0.295, 0.9161], ["O", 0.2748, 0.9828, 0.9775], ["O", 0.5298, 0.0048, 0.1727], ["Zr", 0.5642, 0.6032, 0.8226], ["Ti", 0.3495, 0.0813, 0.852], ["O", 0.8974, 0.1867, 0.9122], ["O", 0.4853, 0.4556, 0.2745], ["O", 0.2851, 0.4062, 0.6862], ["O", 0.7891, 0.9361, 0.799], ["O", 0.5457, 0.4294, 0.8068], ["O", 0.0673, 0.3028, 0.0419], ["Zr", 0.8098, 0.1148, 0.7768], ["Ti", 0.7633, 0.9586, 0.4999], ["O", 0.0311, 0.9257, 0.9952], ["Zr", 0.8327, 0.7616, 0.7724], ["O", 0.6366, 0.1307, 0.8605], ["O", 0.9756, 0.7542, 0.4135], ["O", 0.1942, 0.1126, 0.7974], ["O", 0.9828, 0.0386, 0.212], ["Ti", 0.1089, 0.9804, 0.7153], ["O", 0.6126, 0.7734, 0.1423], ["O", 0.176, 0.6371, 0.7208], ["O", 0.7648, 0.8049, 0.5563], ["O", 0.1457, 0.5295, 0.5142], ["Zr", 0.0606, 0.6927, 0.5723], ["O", 0.8907, 0.632, 0.6277], ["O", 0.2092, 0.7741, 0.4871], ["O", 0.4216, 0.8045, 0.3979], ["Ti", 0.5682, 0.3166, 0.2201], ["O", 0.113, 0.2069, 0.3685], ["O", 0.2964, 0.27, 0.4713], ["Ti", 0.8538, 0.3825, 0.3077], ["O", 0.4353, 0.7174, 0.9213], ["O", 0.5377, 0.9298, 0.9445], ["Zr", 0.1785, 0.3981, 0.3864], ["O", 0.8726, 0.2714, 0.1687], ["O", 0.645, 0.7673, 0.7832], ["O", 0.6149, 0.5755, 0.0092], ["O", 0.6303, 0.6035, 0.6054], ["O", 0.8916, 0.8304, 0.2157], ["O", 0.1414, 0.8188, 0.2172], ["Ti", 0.9062, 0.6685, 0.2638], ["O", 0.8361, 0.2366, 0.6451], ["O", 0.7632, 0.5886, 0.8238], ["O", 0.9766, 0.0682, 0.689], ["O", 0.2591, 0.5137, 0.0267], ["O", 0.2149, 0.1018, 0.1783], ["Ti", 0.2853, 0.7255, 0.8197], ["Zr", 0.6063, 0.599, 0.2091], ["Ti", 0.7821, 0.5484, 0.9816], ["Zr", 0.3362, 0.9077, 0.544], ["O", 0.2423, 0.3564, 0.2105], ["O", 0.9177, 0.0214, 0.4636], ["Ti", 0.5399, 0.0712, 0.3395], ["Zr", 0.2522, 0.2382, 0.6555], ["O", 0.2559, 0.8599, 0.7343], ["Ti", 0.2706, 0.1302, 0.3604], ["O", 0.635, 0.6687, 0.3849], ["Ti", 0.2873, 0.5483, 0.6238], ["O", 0.7678, 0.9993, 0.05], ["O", 0.609, 0.2147, 0.3467], ["O", 0.3917, 0.5847, 0.4873], ["Ti", 0.511, 0.692, 0.5051], ["O", 0.743, 0.3842, 0.9622], ["O", 0.1954, 0.0347, 0.5876], ["Ti", 0.6227, 0.0604, 0.0319], ["O", 0.3472, 0.8685, 0.1503], ["O", 0.4003, 0.6308, 0.7216], ["O", 0.0131, 0.8284, 0.6957], ["O", 0.4144, 0.0538, 0.4556], ["O", 0.6854, 0.0353, 0.623], ["O", 0.391, 0.2339, 0.7992], ["Zr", 0.0308, 0.9221, 0.3356], ["O", 0.4638, 0.3719, 0.0688], ["O", 0.859, 0.7539, 0.9579], ["O", 0.084, 0.2756, 0.6015], ["Zr", 0.2893, 0.7327, 0.2959], ["Zr", 0.1018, 0.4752, 0.1019], ["Ti", 0.3639, 0.0484, 0.1221], ["O", 0.6978, 0.4164, 0.237], ["O", 0.6635, 0.9689, 0.3758], ["O", 0.1925, 0.7416, 0.9612], ["O", 0.847, 0.5457, 0.3876], ["O", 0.6273, 0.2171, 0.0876], ["O", 0.4954, 0.8297, 0.6091], ["Zr", 0.5882, 0.931, 0.7521]]}, "run_times": ["r²SCAN and HSE06 on the channel's crystal in our DFT code (8 atoms): 8 s on 16 vCPUs (Intel Xeon).", "melt, quench and vibrations of the glass with PET-MAD, 6 runs (105 atoms): 2,243 to 2,755 s each on 4 vCPUs (AMD EPYC).", "r²SCAN relaxation of the glass in our DFT code, 6 runs (105 atoms): 144 to 437 s each on 16 vCPUs (AMD EPYC, Intel Xeon).", "levels of the glass in our DFT code, once with HSE06 and twice with dielectric-dependent PBE0, 6 runs (105 atoms): 324 to 544 s each on 16 vCPUs (AMD EPYC, Intel Xeon).", "melt and quench of the insulator on the channel with PET-MAD, 10 runs (276 atoms): 504 to 1,427 s each on 16 vCPUs (AMD EPYC, Intel Xeon).", "r²SCAN relaxation of the stack in our DFT code, 10 runs (372 atoms): 204 to 576 s each on 16 vCPUs (Intel Xeon)."]}